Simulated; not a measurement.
{"formula": "CaTe2", "space_group": "Pa-3", "property": "point defect", "of": {"defect": "As on Te's site"}, "method": {"name": "HSE06 supercell at one k-point, with the atoms held where r²SCAN+rVV10 left them after a search in PBEsol, and corrected for its size", "program": "VASP 6.6.1, with our DFT code for the band gap and the permittivities, and pydefect 0.10.1 for the correction"}, "notes": ["Charges from +3 to −1 were calculated, in a supercell of 48 atoms whose images lie 13.0 Å apart. There, at one mean-value k-point, away from Γ, VASP relaxed 20 defect structures with PBEsol, and then, with r²SCAN+rVV10, the best at each charge that the defect held. A relaxation stops, often at its first step in the second functional, once it is predicted to gain under 4 meV more in the first or 8 meV in the second, and that gain is counted. One that runs out of steps may have up to 50 meV left. The size correction (after Kumagai and Oba) uses a static permittivity of 8.9.", "The remaining notes are on the crystal's structure and ground state.", "The gap in r²SCAN+rVV10 is typically 20 to 30% too narrow, by our tests.", "With spin–orbit coupling a gap in r²SCAN+rVV10 is usually too narrow, so it needn't be nearer the real one than the gap without."], "caution": "Some of these results are doubtful; see the notes after them.", "structure": {"cell": {"a": 7.522}, "sites": [["Ca", "4a", 0, 0, 0], ["Te", "8c", 0.3937, 0.3937, 0.3937]], "relaxed_in": "r²SCAN+rVV10", "starting_structure": "a guess, made by putting other elements into another crystal's structure, and relaxing or resizing it with learned potentials"}, "values": {"host_band_gap_eV": 2.59, "stable_charges": [3, 1, 0, -1], "transition_levels": [{"charges": "+3/+1", "above_valence_band_eV": 0.11, "below_conduction_band_eV": 2.48}, {"charges": "+1/0", "above_valence_band_eV": 1.05, "below_conduction_band_eV": 1.54}, {"charges": "0/-1", "above_valence_band_eV": 1.1, "below_conduction_band_eV": 1.49}]}, "ground_state": {"method": "r²SCAN+rVV10", "program": "our DFT code", "energy_above_hull_meV_per_atom": 86, "magnetic_order": "none"}, "notes_on_the_results": {"notes": ["VASP then ran HSE06 on five of the defect's structures and on the perfect cell, with the atoms held. Those are the states that were stable in r²SCAN or might become so, and the hybrid hasn't tested any other charge. The valence-band top is the perfect cell's highest level, moved by r²SCAN's step from its k-point to the true top, and the gap of 2.6 eV is HSE06's by our DFT code. These values leave out spin–orbit coupling, which narrows the ground state's gap by 0.12 eV.", "As the Fermi level rises through the gap, the defect's charge goes from +3 to +1, then 0, then −1. (+3/+1) lies 0.11 eV above the valence-band top and 2.48 eV below the conduction-band bottom. It takes more than one electron at once (negative U), and there the charge +2 lies 0.25 eV higher. (+1/0) lies 1.05 eV above the valence-band top and 1.54 eV below the conduction-band bottom. (0/−1) lies 1.10 eV above the valence-band top and 1.49 eV below the conduction-band bottom.", "Counting from the valence-band top, the study from r²SCAN+rVV10's energies, in the same gap, has (+3/+1) at 0.08 eV; (+1/0) at 0.89 eV; (0/−1) at 1.02 eV.", "At a charge of −1, it has 2 Te at 2.63 to 2.93 Å and 3 Ca at 2.99 to 3.16 Å, where Te had 1 Te at 2.77 Å and 3 Ca at 3.17 Å, and lies 0.6 Å off the site, and one Te atom has moved 0.9 Å towards the defect's site. At a charge of 0, with one unpaired electron and 87% of the atoms' spin on two Te and one As, it has 2 Te at 2.61 to 2.77 Å and 2 Ca at 2.96 to 3.05 Å, where Te had 1 Te at 2.77 Å and 3 Ca at 3.17 Å (of which 1 Ca is now 4.23 Å away), and lies 1.0 Å off the site. At a charge of +1, it has 2 Te at 2.61 to 2.64 Å and 2 Ca at 2.91 to 3.15 Å, where Te had 1 Te at 2.77 Å and 3 Ca at 3.17 Å (of which 1 Ca is now 4.84 Å away), and lies 1.5 Å off the site. At a charge of +3, it has 5 Te at 2.59 to 3.14 Å and 2 Ca at 3.07 to 3.32 Å, where Te had 1 Te at 2.77 Å and 3 Ca at 3.17 Å (of which 2 Ca are now 3.65 to 3.95 Å away), and lies 2.4 Å off the site, and one Te atom has moved 2.6 Å towards the defect's site.", "At a charge of +3 at least one starting structure didn't settle, or rearranged the whole cell, and is left out. That near the valence-band top, and at so high a charge, (+3/+1) may not lie in the gap at all, given the error of the correction for the cell's size.", "At a charge of +3 it has moved so far that it is really an interstitial beside a vacancy. Only the nearest neighbours are listed, so longer bonds may be left out.", "The charge 0 is stable by only 0.03 eV, which is within this method's error, so it may not be stable at all. HSE06 often makes so wide a gap too narrow, by a few tenths of an eV or, in the widest, by over 2 eV, so levels may lie further from one edge or both than is given, and one just inside the true gap may be missed.", "The remaining notes are on the crystal's structure and ground state.", "Another structure of this formula, one built by analogy with a form of BaTe₂, in space group I4/mcm, lies 40 meV per atom below the crystal."], "on_the_method": {"known_error": "Only two deep acceptors' levels were checked, which were 0.06 and 0.13 eV deeper than measured."}}, "run_times": {"this_property": ["Our DFT code, r²SCAN single point, 2 runs (12 atoms): 3 s (3×3×3 k-mesh) and 4 s (5×5×5 k-mesh) on 4 vCPUs (AMD EPYC).", "Our DFT code, r²SCAN single point with band energies, 4 runs (12 atoms): from 5 s (3×3×3 k-mesh, bands at 17 k-points) to 7 s (54 k-points, bands at 4 k-points) on 4 vCPUs, summing to 25 s.", "Our DFT code, HSE06 single point with band energies (12 atoms, 3×3×3 k-mesh, bands at 3 k-points): 71 s on 16 vCPUs (Intel Xeon).", "Our DFT code, r²SCAN DFPT Γ-point phonons, permittivity and Born charges with their ground state (12 atoms, 32 k-points, further k-points of its own for the field's response): 58 s on 16 vCPUs (Intel Xeon).", "pydefect, finite-size charge corrections, 26 runs: 1 to 3 s each on 4 vCPUs (AMD EPYC), summing to 51 s.", "Its runs, timed or not, include those on the perfect crystal, and the semilocal search for the defect's structures."]}}